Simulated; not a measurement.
{"film": "amorphous In–Zn oxide (In:Zn = 1:1)", "defect": "one added H", "series": "Added H atoms in amorphous In–Zn oxide (In:Zn = 1:1), from site to site", "method": "Plane-wave PAW DFT in our DFT code, at the one k-point (¼, ¼, ¼) and at the film's own fixed lattice. r²SCAN found the structures, with the middle of a smooth cutoff at 330 eV in the searches and then at 540 eV. HSE06, DD-PBE0 and HISS are single points at those structures, at 510 eV. DD-PBE0 has 1/ε∞ = 0.248 of exact exchange, by the film's calculated ε∞, and HISS is a double range-separated hybrid. An even number of electrons was relaxed without spin, and then tested for a lower magnetic state in r²SCAN, but in the hybrids only at saddles with a narrow gap. \"HSE06, relaxed\" is no single point, but has each structure converged again in HSE06. At each charge DFT relaxed starting structures about the site, and for a full shell that stayed there a learned potential proposed more. The lowest form at the site was taken, which needn't be the lowest in the cell. Where hops were searched, it then settled, step by step, into any lower minimum that it reaches with its electrons kept, either over less than 0.2 eV or, if that minimum is no hop away, by a way no higher than its lowest hop. Values are for the settled form unless they say otherwise. H was searched throughout one sphere, of radius 3.5 Å about an O, so its forms lie at different places. At +1 it's a hydroxyl. At −1 it was searched as H⁻ on metal, and separately as a hydroxyl beside two electrons that metals trap within 4.2 Å of the H, and a level takes the lower of those in each method unless it says otherwise. That second search mostly began by drawing two metals together as the O between them made way. It had no learned potential, hops or settling, so how fast its form arises is unknown, and charge 0 wasn't started from it. A formation energy has the Fermi level at the conduction edge, counts O from ½O₂ and H from ½H₂ at rest, and has Kumagai and Oba's correction for a charge's images. A level (q/q′) is the Fermi level at which those charges tie. Levels are counted from the same method's conduction edge in the perfect cell, with its atoms at rest, so a negative one is in the gap and a positive one in the band. That edge is at Γ, from a 2×2×2 mesh. Electrons that spread over more than a quarter of the atoms are the band's, and give no value. Atoms' shares and charges, lengths and harmonic wavenumbers are r²SCAN's. A free energy adds the ideal gas and three modes for each atom that comes or goes, and no other change in the film's vibrations or edges. To see whether the glass itself had relaxed, each full shell's form was undone, with any missing O put back in the best of up to 25 holes. A form one hop away wasn't, and may include such a gain. It's the end of one of the lowest few hops, and others may end lower. In, Ga and Zn count as bonded to O within 2.65, 2.35 and 2.5 Å, and to H within 2.45, 2.2 and 2.25. A bond to O is broken or made if it passes that by 0.15 Å on both sides. Coordinates are in Å from the O, the vacant site, the H or the middle of two H.", "film's_making": "The film is modelled by 7 cubic, periodic and stoichiometric cells of 162 atoms, with no surface and no hydrogen of their own. A learned potential cooled each from a melt, at 10 K/ps from 1,900 to 700 K, at no pressure. 5 more of this film's cells were dropped for beginning to crystallise. r²SCAN relaxed the cells to zero pressure, though a cube keeps a shear stress of about 1 GPa, and aged them: it put a vacancy (neutral, and +2) or a proton at each O, or a hydride beside each metal atom, relaxed, undid that and relaxed again, and kept any form that was over 0.04 eV lower with no O–O or metal–metal bond. A wider search can still find lower ones. A sputtered or ALD film isn't made so, and its structure may differ.", "known_errors": "At 34 sites r²SCAN's search was repeated with twice the effort and another seed. Of their 60 forms, 49 kept their energy within 0.05 eV. Seven came out lower, by up to 0.4 eV (about 30% of r²SCAN's gap), and four higher, by up to 0.75. Forms in five compositions were relaxed again in cells eight times as large, in r²SCAN at the lower cutoff and with no new search. Some bare vacancies then gave their electrons to the band, and fell by 0.4 to 1.5 eV (30% of r²SCAN's gap or more), so the small cell can hold forms that a film wouldn't. They were all three neutral ones whose filled level lay within 0.3 eV of the conduction edge, three of 13 from there to 0.7, and seven of nine at +1 within 0.6, but none of 13 deeper forms. With electrons kept at the defect, 39 levels moved by 0.05 eV (root mean square; 4% of that gap), and 81 formation energies by 0.06, but 20 others, in which more than five atoms move over 0.5 Å, by 0.18 (15%). At the same structures, 16 r²SCAN levels differed in VASP by 0.04 eV, and 40 formation energies by 0.07 (root mean squares; 3 and 5% of the gap). From each method's conduction edge, 29 levels lay on average 0.57 eV higher in r²SCAN than in the RPA with G₀W₀'s edge, and 0.40 higher in HSE06 (19 and 14% of G₀W₀'s gap). DD-PBE0's and HISS's differed from the RPA's by 2 and 5% of it (root mean squares), though their gaps are 17% wider. Those tests were made before the hydroxyl was searched at −1. With about twice the starts its energy stayed within 0.05 eV at 17 of 24 sites, fell at six, by up to 0.3 eV (about 25% of r²SCAN's gap), and rose at one, by 0.4. A site then also starts from the whole cell's other minima, which lowered about one in eight, by a median of 0.3 eV and up to 1.2. Others may be missed by as much. In cells eight times as large, 20 forms with two electrons trapped beside one H were relaxed again too. Five of the nine whose filled level lay over r²SCAN's conduction edge or within 0.3 eV of it gave them to the band, but none of 11 deeper ones. With their electrons kept, their levels moved by 0.05 eV (root mean square; 3% of r²SCAN's gap). With the hydroxyl, 13 r²SCAN levels differed in VASP by 0.02 eV (2% of the gap), and 11 lay on average 0.57 eV over the RPA's, HSE06's 0.36 over, DD-PBE0's 0.04 under and HISS's 0.06 over (19, 12, 1 and 2% of G₀W₀'s gap). The correction for images puts its whole charge at the H, which by a model of two point charges lowers its level by about 0.02 eV.", "lab_check": "We found no measured thermodynamic level or formation energy of this defect in an amorphous film, so those and their trends with composition are unchecked. r²SCAN and HSE06 make H a shallow donor in crystalline ZnO, In₂O₃ and β-Ga₂O₃, as H or muonium is observed to be, while DD-PBE0 and HISS put its (+1/−1) level 0.3 eV under β-Ga₂O₃'s conduction edge. In dense amorphous InGaZnO₄ each method makes the lowest H⁺ stabler than the lowest H⁻ up to the conduction edge, in all eight cells, and in HSE06 no neutral atom was stable at any of 58 sites, as measured carriers and muons imply. A hydroxyl beside two trapped electrons, which was searched after that check, is stabler than the cell's lowest H⁺ at the edge in one of them in DD-PBE0 and HISS, and in none in r²SCAN or HSE06. With no bar set, H⁻'s filled level there (at the 50 or so sites where it stood out from the valence band) was on average 27% shallower in HSE06 than a measured state that grows with H but may be OH's, and 3 to 6% deeper in HISS and DD-PBE0. Five of hydrogen's harmonic wavenumbers in crystalline ZnO and In₂O₃ were 5.3% from measured ones in r²SCAN (root mean square, with the stretches' anharmonicity taken out), which just misses our bar of 5%. HSE06's gap of amorphous InGaZnO₄ is 21% under measured ones, and DD-PBE0's and HISS's are 8 to 9% over.", "cell": {"atoms": "In36 Zn36 O90", "side_Å": 12.76, "film's_density_g/cm³": 6.32}, "site": "cell 4, site 161, an O that was chosen at random, apart from its cell's others", "cell's_gap_eV": {"r²SCAN": 0.91, "HSE06": 1.94, "DD-PBE0": 2.61, "HISS": 2.85, "HSE06, relaxed": 2.01}, "calculated_static_permittivity_in_the_correction": 14.6, "charges": [{"charge": "+1", "starting_structures": "52, of which 8 went to another place or bonding", "hydrogen_is": "a hydroxyl", "hydrogen": [{"nearest_O_Å": 1.017, "next_O_Å": 1.5, "between_those_O_Å": 2.49, "nearest_O's_metals": "Zn at 1.96 Å (4 O), Zn at 2.03 Å (5 O), Zn at 2.07 Å (5 O)", "Bader_charge_e": 0.62}], "from_the_chosen_site_Å": 1.59, "film's_change": {"furthest_move": "O by 1.29 Å", "move_over_0.5_Å": "4 O, 1 In and 2 Zn", "bonds_broken": "3 In–O and 2 Zn–O", "bonds_made": "3 In–O and 2 Zn–O"}, "atoms_within_3.5_Å_xyz": "H 0.00 0.00 0.00; O -0.80 0.49 -0.40; O 0.99 -1.02 0.46; Zn -1.95 -0.04 1.10; Zn 0.11 2.23 -0.92; Zn -1.00 -0.34 -2.28; In -0.34 -2.54 -0.28; In 2.29 -0.67 -1.22; O 0.54 -1.58 -2.17; O -0.86 -0.40 2.71; O 1.92 1.48 -1.65; In 1.26 -1.11 2.46; O -2.12 -2.08 0.92; O -0.63 1.47 -3.02; O 1.27 3.22 0.33", "H's_wavenumbers_cm⁻¹": [2665, 1266, 1162], "formation_energy_eV": {"r²SCAN": -1.17, "HSE06": -1.16, "DD-PBE0": -0.87, "HISS": -0.91, "HSE06, relaxed": -1.2}, "of_which_the_images'_correction_in_r²SCAN_eV": 0.08}, {"charge": "0", "searched_without": "any start from the hydroxyl beside trapped electrons, which with one electron may be a form too, and the lowest", "starting_structures": "2, of which 2 gave electrons to the conduction band", "no_form": "r²SCAN found none here, and the hybrids weren't tried."}, {"charge": "−1", "searched_as": "H⁻ on metal", "starting_structures": "45, of which 4 went to another place or bonding and 10 gave electrons to the conduction band", "hydrogen_is": "H on metal", "hydrogen": [{"nearest_O_Å": 2.474, "its_metals": "In at 1.80 Å (4 O)", "Bader_charge_e": -0.42}], "from_the_chosen_site_Å": 3.27, "film's_change": {"furthest_move": "In by 0.73 Å", "move_over_0.5_Å": "1 In and 1 O", "bonds_broken": "1 In–O", "bonds_made": "1 In–O"}, "atoms_within_3.5_Å_xyz": "H 0.00 0.00 0.00; In 1.56 0.91 0.06; Zn -2.01 -0.47 0.99; O -1.80 -1.57 -0.62; O 2.00 -0.35 1.77; Zn 0.64 -1.73 2.03; O -1.70 1.66 -1.42; O 0.64 2.58 1.05; Zn -2.36 -0.14 -1.71; O 1.03 0.87 -2.62; Zn -0.33 -2.77 -0.99; Zn 1.95 -1.01 -2.16; O -1.27 -1.43 2.52; O -2.58 1.29 1.33; In -1.51 2.83 0.41; O 3.13 -0.38 -0.77; O 0.60 -3.16 0.71; O 0.34 -2.01 -2.62", "H's_wavenumbers_cm⁻¹": [1536, 623, 492], "highest_filled_Kohn–Sham_level_with_over_8%_on_H,_where_near_or_over_the_valence_edge_eV": {"r²SCAN": -0.63, "HSE06": -1.55, "DD-PBE0": -2.21, "HISS": -2.33, "HSE06, relaxed": -1.6}, "formation_energy_eV": {"r²SCAN": 1.59, "HSE06": 1.51, "DD-PBE0": 1.21, "HISS": 1.18, "HSE06, relaxed": 1.47}, "of_which_the_images'_correction_in_r²SCAN_eV": 0.08, "a_lower_form_one_hop_away": {"hop": "H moves among the metals", "barrier_in_r²SCAN_eV": 0.93, "formation_energy_eV": {"r²SCAN": 1.49, "HSE06": 1.46, "DD-PBE0": 1.16, "HISS": 1.13, "HSE06, relaxed": 1.43}}, "to_add_for_a_free_energy_eV": {"for its H, against 0.05 bar of H₂": {"100 °C": 0.28}}}, {"charge": "−1", "searched_as": "a hydroxyl beside two trapped electrons", "starting_structures": "102, of which 69 gave electrons to the conduction band, 4 trapped their charge elsewhere in the film and 1 went to another place or bonding, but the structure given came from a search of the whole cell, whose runs are in that one's record", "hydrogen_is": "a hydroxyl", "hydrogen": [{"nearest_O_Å": 1.002, "next_O_Å": 1.64, "between_those_O_Å": 2.59, "nearest_O's_metals": "Zn at 2.08 Å (4 O), In at 2.25 Å (5 O), In at 2.39 Å (6 O)", "Bader_charge_e": 0.6}], "trapped_electrons": {"of_the_highest_filled_level": "In with 4 O has 20% (and gains 0.69 e), In with 4 O has 12% (and gains 0.41 e)", "closest_of_those_metals": "In–In at 2.67 Å, against 3.07 in the perfect film"}, "from_the_chosen_site_Å": 3.03, "film's_change": {"furthest_move": "O by 2.64 Å", "move_over_0.5_Å": "5 O, 2 Zn and 1 In", "bonds_broken": "3 In–O and 4 Zn–O", "bonds_made": "1 In–O and 4 Zn–O"}, "atoms_within_3.5_Å_xyz": "H 0.00 0.00 0.00; O 0.65 -0.33 -0.69; O -1.43 0.48 0.63; In -0.90 -1.34 -1.98; Zn 1.40 -2.16 -0.03; In -1.49 2.01 -0.87; In 2.28 1.38 -1.06; Zn -2.70 -0.97 0.40; O 0.42 2.40 -1.56; In 1.56 0.15 2.44; O 2.15 1.70 1.03; O -0.27 -3.00 -0.62; O 2.56 -1.46 1.36; O -1.38 0.44 -2.91; O 0.08 1.58 2.97; Zn 0.33 1.30 -3.21", "H's_wavenumbers_cm⁻¹": [2970, 1113, 1070], "trapped_electrons'_Kohn–Sham_level_eV": {"r²SCAN": -0.3, "HSE06": -0.92, "DD-PBE0": -1.56, "HISS": -1.5, "HSE06, relaxed": -1.0}, "formation_energy_eV": {"r²SCAN": 0.11, "HSE06": -0.09, "DD-PBE0": -0.39, "HISS": -0.44, "HSE06, relaxed": -0.11}, "of_which_the_images'_correction_in_r²SCAN_eV": 0.06}], "level_(+1/−1)_from_the_conduction_edge_eV": {"r²SCAN": 0.64, "HSE06": 0.54, "DD-PBE0": 0.24, "HISS": 0.24, "HSE06, relaxed": 0.54}, "that_level_with_each_form_at_−1_eV": {"searched as H⁻ on metal": {"r²SCAN": 1.38, "HSE06": 1.34, "DD-PBE0": 1.04, "HISS": 1.04, "HSE06, relaxed": 1.33}, "searched as a hydroxyl beside two trapped electrons": {"r²SCAN": 0.64, "HSE06": 0.54, "DD-PBE0": 0.24, "HISS": 0.24, "HSE06, relaxed": 0.54}}, "that_level_with_the_lower_forms_one_hop_away_eV": {"r²SCAN": 0.64, "HSE06": 0.54, "DD-PBE0": 0.24, "HISS": 0.24, "HSE06, relaxed": 0.54}, "stable_charge_at_the_conduction_edge,_before_any_hop": {"r²SCAN": "+1", "HSE06": "+1", "DD-PBE0": "+1", "HISS": "+1", "HSE06, relaxed": "+1"}, "those_methods_agree_on_it": true, "repeats": [{"method": "Exact exchange with RPA correlation in our DFT code, on r²SCAN's orbitals, with a screening cutoff of 200 eV and at the same k-point and structures. The program warns of so coarse a mesh, but in one InGaZnO₄ cell a 2×2×2 one moved a level and two barriers by under 0.01 eV (about 1% of a barrier). The gap and the edge are G₀W₀'s, on r²SCAN, with a 2×2×2 mesh and a screening cutoff of 100 eV, and the images' correction is r²SCAN's.", "cell's_gap_eV": 2.17, "level_(+1/−1)_with_the_first_form_at_−1,_from_the_conduction_edge_eV": 0.94}], "notes": ["At charge +1, the film doesn't go back once the defect is undone, but in r²SCAN stays 0.26 eV over where it began.", "In the first form at −1, the film doesn't go back once the defect is undone, but in r²SCAN stays 0.13 eV over where it began.", "In the second form at −1, the film doesn't go back once the defect is undone, but in r²SCAN stays 0.12 eV over where it began."], "note_on_the_runs": "A run of rough relaxations has up to four, with the time of all and the steps of the longest.", "run_times": ["rough r²SCAN relaxations of a search, in our DFT code, 30 runs (162 to 163 atoms): 62 to 586 s each on 8 vCPUs (AMD EPYC, Intel Xeon).", "relaxations with a learned potential, and not DFT, 2 runs (163 atoms): 7 s each on one shared H100.", "r²SCAN relaxation and single point, in our DFT code, 6 runs (162 to 163 atoms): 159 to 296 s each on 8 vCPUs (AMD EPYC, Intel Xeon).", "single points in HSE06, DD-PBE0, HISS, with the search for lower states, in our DFT code, 3 runs (162 to 163 atoms): 40 to 47 s each on one H200.", "HSE06 relaxation and single point, in our DFT code, 3 runs (162 to 163 atoms): 21 to 29 s each on one H200.", "r²SCAN force constants by finite differences, in our DFT code, 3 runs (163 atoms): 209 to 723 s each on 8 vCPUs (AMD EPYC, Intel Xeon).", "the molecule H₂ in each method, in our DFT code (2 atoms): 56 s on one H200.", "rough r²SCAN relaxations of a search, in our DFT code, 28 runs (162 to 163 atoms): 190 to 1,787 s each on 4 vCPUs (AMD EPYC, Intel Xeon).", "single points in HSE06, DD-PBE0, HISS, with the search for lower states, in our DFT code (163 atoms): 46 s on one H100.", "HSE06 relaxation and single point, in our DFT code (163 atoms): 35 s on one H100.", "single point with r²SCAN, then GW, in our DFT code (162 atoms): 35 s on one H200.", "single point with r²SCAN, then the RPA, in our DFT code, 2 runs (163 atoms): 81 to 82 s each on one H200.", "rough r²SCAN relaxations of a search, in our DFT code (162 atoms): 11 s on one H200.", "r²SCAN relaxation and single point, in our DFT code (162 atoms): 17 s on one H200.", "single points in r²SCAN, HSE06, DD-PBE0, HISS, with the search for lower states, in our DFT code (162 atoms): 127 s on one H200.", "single points in HSE06, with the search for lower states, in our DFT code (162 atoms): 40 s on one H200."]}